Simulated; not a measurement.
{"formula": "LaYPtZn", "space_group": "Amm2", "property": "electric field gradients and quadrupole couplings", "method": {"name": "r²SCAN", "program": "dft", "known_error": "These runs use's own PAW data, which differ from the ground state's."}, "notes": ["The gradients are for atoms at rest. Vzz is the tensor's principal value of largest size. A coupling is the size of eQVzz/h, for the isotope's tabulated quadrupole moment Q (Stone, IAEA, INDC(NDS)-0833, 2021).", "Spin–orbit coupling is left out, which can move the gradients at and beside Pt. In our tests it moved some heavy elements' by next to nothing, and Bi's in Bi₂Se₃ by over half.", "We haven't compared a gradient at Pt with measurement, so the known error doesn't cover it."], "caution": "Some of these results are doubtful; see the notes after them.", "values": {"sites": {"La": {"Vzz_1e21_V_per_m2": 2.18, "asymmetry": 0.22, "isotope": "139La", "quadrupole_coupling_size_MHz": 10.9, "highest_NQR_line_MHz": 2.31}, "Y": {"Vzz_1e21_V_per_m2": 3.96, "asymmetry": 0.11}, "Pt": {"Vzz_1e21_V_per_m2": -26.8, "asymmetry": 0.09, "Vzz_axis": "along a"}, "Zn": {"Vzz_1e21_V_per_m2": 4.55, "asymmetry": 0.22, "isotope": "67Zn", "quadrupole_coupling_size_MHz": 13.4, "highest_NQR_line_MHz": 3.98}}}, "structure": {"cell": {"a": 4.529, "b": 4.003, "c": 10.822}, "sites": [["La", "2a", 0, 0, 0], ["Y", "2b", 0.5, 0, 0.2793], ["Pt", "2a", 0, 0, 0.7173], ["Zn", "2b", 0.5, 0, 0.5734]], "relaxed_in": "r²SCAN", "starting_structure": "a calculated one from the Alexandria database"}, "ground_state": {"method": "r²SCAN", "program": "dft", "energy_above_hull_meV_per_atom": 60, "magnetic_order": "none"}, "notes_on_the_results": {"notes": ["By Löwdin's projections in the DFT code, Pt's d orbitals hold 9.05 electrons, and dxy + dx²−y² − (dxz + dyz)/2 − dz² is 0.00, with z along the axis of Vzz. These counts move charge from anions to cations, so they compare only between sites with like neighbours, and to about 0.03 electron. A positive imbalance makes Vzz more positive, but uneven p orbitals, which aren't counted, often outweigh it.", "The gradient at Pt is what is left of large parts that cancel.", "At La, Y and Zn, a coarser mesh of k-points may change the gradient by up to a quarter, or by 0.04 × 10²¹ V/m² where it is small."]}, "run_times": {"this_property": ["r²SCAN single point with electric field gradients (4 atoms, 10,584 k-points): 49 s on 16 vCPUs (Intel Xeon).", "r²SCAN single point with electric field gradients on a coarser k-mesh as a check (4 atoms, 3,840 k-points): 2.1 min on 4 vCPUs (Intel Xeon).", "r²SCAN single point (4 atoms, 2,160 k-points): 1.7 min on 4 vCPUs (Intel Xeon).", "Together these used 28 vCPU-minutes."]}}